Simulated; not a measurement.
{"formula": "RbCd(CO3)F", "space_group": "P-6m2", "property": "elastic stiffness", "method": {"name": "r²SCAN, from the stresses under strains of about 1% with the atoms relaxed, at 0 K", "program": "dft", "known_error": "In our tests of r²SCAN on semiconductors and insulators without moments, the bulk modulus was typically 6% from the measured one (167 crystals), and the shear modulus 4%, mostly too high (57)."}, "notes": ["The constants are the independent ones, in Voigt's notation, with x along a and y in the plane of a and b.", "The first three moduli are a polycrystal's, as Hill's means of Reuss's and Voigt's bounds, and they give the sound speeds and the Debye temperature. The hydrostatic bulk modulus is a single crystal's, in the limit of zero pressure. The minimum conductivity is Cahill's estimate of what vibrations alone would carry in the same solid fully disordered, at high temperature, and isn't the crystal's.", "An elastically stable crystal can still have unstable vibrations.", "The remaining notes are on the crystal's structure and ground state.", "The gap of an oxide of Zn, Cd, In or tetravalent Sn in r²SCAN is often half the real one."], "caution": "The crystal's structure or ground state is in some doubt; see the notes after the results.", "values": {"bulk_modulus_GPa": 66.9, "shear_modulus_GPa": 24.8, "young_modulus_GPa": 66.3, "poisson_ratio": 0.33, "elastically_stable": true, "elastic_constants_GPa": {"C11": 108, "C12": 48.7, "C13": 45.0, "C33": 109, "C44": 18.3}, "density_g_per_cm3": 4.5, "hydrostatic_bulk_modulus_GPa": 66.9, "bulk_modulus_bounds_GPa": [66.9, 66.9], "shear_modulus_bounds_GPa": [24.1, 25.6], "universal_anisotropy_index": 0.32, "bulk_over_shear_modulus": 2.69, "young_moduli_along_x_y_z_GPa": [79.0, 79.0, 83.0], "linear_compressibilities_along_x_y_z_per_TPa": [4.92, 4.92, 5.12], "longitudinal_sound_speed_km_per_s": 4.71, "transverse_sound_speed_km_per_s": 2.35, "mean_sound_speed_km_per_s": 2.64, "debye_temperature_K": 321, "minimum_lattice_thermal_conductivity_W_per_m_K": 0.88}, "structure": {"cell": {"a": 5.086, "c": 4.561}, "sites": [["Rb", "1a", 0, 0, 0], ["Cd", "1d", "1/3", "2/3", 0.5], ["C", "1f", "2/3", "1/3", 0.5], ["O", "3k", 0.8122, 0.1878, 0.5], ["F", "1c", "1/3", "2/3", 0]], "relaxed_in": "r²SCAN", "starting_structure": "a calculated one from the Materials Cloud three-dimensional crystals database, as copied in the data set Massive Atomic Diversity"}, "ground_state": {"method": "r²SCAN", "program": "dft", "energy_above_hull_meV_per_atom": 43, "magnetic_order": "none"}, "notes_on_the_results": {"notes": ["The remaining notes are on the crystal's structure and ground state.", "The crystal lies 43 meV per atom above another structure of this formula, a measured one (COD 4003214) in space group P-6c2."]}, "run_times": {"this_property": ["r²SCAN relaxation in a fixed cell for the elastic constants, 3 runs (7 atoms, 252 k-points): from 9 s (1 step) to 15 s (3 steps) on 4 vCPUs (AMD EPYC), summing to 36 s.", "r²SCAN relaxation in a fixed cell for the elastic constants, 2 runs (7 atoms, 252 k-points, 5 steps): 12 to 13 s each on 16 vCPUs (AMD EPYC).", "Together these used 9.1 vCPU-minutes."]}}